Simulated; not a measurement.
{"material": "amorphous Sn₇₂In₁₉Zn₉ oxide", "family": "amorphous oxide semiconductors", "design": {"base": "Sn", "second": "Zn", "second_percent": 9, "third": "In", "third_percent": 19, "fourth": null, "fourth_percent": 0}, "nominal_atomic_percent": {"In": 6.75, "O": 64.48, "Sn": 25.58, "Zn": 3.2}, "method": "One cell of this glass, which learned potentials quenched from the melt and DFT then relaxed. One cell's values scatter about the glass's. Springs kept the hot anions from pairing. So fast a quench leaves more disorder than a real glass has, and the composition may really crystallise or unmix. VASP then calculated the cells in r²SCAN+rVV10 at one k-point, without spin. A cell counts as relaxed if no force is over 0.15 eV/Å. A learned potential proposes how the ions follow a strain or a field, and directions in which it slides are pinned. That can leave one cell's modulus a fifth too high. The moduli are Voigt's averages, an upper bound. Neighbours are counted within 1.32 times the cation's usual distance to its three nearest anions, and their means are over the cations. The mean bond length averages each kind of bond's median. The formation energy is from the elements' crystals and molecules, whose runs had their own cutoff and k-meshes, with no correction. The electrons' responses are plain r²SCAN's. ε∞ is from our DFT code, by perturbation theory on a 3×3×3 mesh, with the cells as VASP had relaxed them. The ions' part of κ is VASP's, with Born charges from a finite field at one k-point. The spectrum is VASP's, of independent electrons on a 3×3×3 mesh, with the empty bands raised by HSE06's shift. Tauc's line is fitted where α is 30,000 to 200,000 per cm, and no gap is given where it ends well below the cells' lowest transitions. The index is at 633 nm, from our DFT code's ε∞, with that spectrum's dispersion.", "check_against_measurements": {"summary": "Against measurements on dense films and bulk glasses of oxides and oxynitrides, this method's mean error, and its root-mean-square error in a change, were: density 1% low and 5% (45 cases); Young's modulus 18% low and 21% (29 cases); index 1% high and 3% (34 cases); dielectric constant κ 3% low and 37% (76 cases); Tauc gap 13% low and 23% (31 cases, and 1 with no value). Over amorphous materials of all sorts, they were 1% high and 2% for 50 bond lengths, and 1% high and 13% for 53 coordination numbers. No formation energy or thermal conductivity was compared. Those cases had ε∞ from VASP's finite field at one k-point, so the index and κ with our DFT code's ε∞ haven't been compared with measurements.", "properties": {"density": {"bar": "met", "least_change_taken_as_resolved": "12%"}, "Young's modulus": {"bar": "missed, with an error in a change of 21% (23% among films), against a bar of 11% and 64% for predicting no change", "least_change_taken_as_resolved": "26%"}, "refractive index": {"bar": "missed, with an error in a change of 4.1% among films, against a bar of 3.5% and 19% for predicting no change", "least_change_taken_as_resolved": "7%"}, "dielectric constant κ": {"bar": "missed, with an error in a change of 37% (45% among films), against a bar of 15% and 90% for predicting no change", "least_change_taken_as_resolved": "57%"}, "mean bond length": {"bar": "missed, with an error in a change of 2.7% among films, against a bar of 2% and 22% for predicting no change", "least_change_taken_as_resolved": "4%"}, "mean coordination number": {"bar": "missed, with an error in a change of 13% (15% among films), against a bar of 10% and 69% for predicting no change", "least_change_taken_as_resolved": "17%"}}}, "atoms_in_the_cell": {"In": 6, "O": 62, "Sn": 25, "Zn": 3}, "density_g_per_cm3": 6.569, "youngs_modulus_gpa": 139.064, "mean_coordination": 5.765, "mean_bond_length_angstrom": 2.075, "formation_energy_ev_per_atom": -1.754, "static_dielectric_constant": 13.598, "refractive_index": 2.141, "bulk_modulus_gpa": 128.069, "shear_modulus_gpa": 52.715, "electronic_dielectric_constant": 4.324, "hse06_gap_between_levels_at_gamma_ev": 1.993, "failures": [], "structure_from_the_learned_potential": {"cubic_cell_side_angstrom": 10.705, "positions_angstrom": {"In": [[9.162, 8.812, 9.065], [7.043, 5.476, 4.819], [4.801, 2.85, 4.889], [3.564, 10.246, 4.872], [3.224, 9.495, 1.354], [0.387, 7.01, 1.175]], "O": [[4.229, 3.754, 1.314], [2.494, 5.626, 5.357], [8.064, 7.73, 7.547], [7.259, 8.619, 10.09], [2.069, 10.387, 10.545], [5.158, 3.081, 9.075], [1.943, 8.101, 2.269], [9.029, 2.912, 1.53], [7.85, 8.018, 4.777], [10.067, 5.244, 9.527], [4.676, 1.023, 5.758], [3.638, 5.881, 2.919], [7.349, 10.363, 6.516], [8.682, 0.294, 0.214], [6.594, 6.602, 2.969], [6.274, 1.56, 1.286], [7.699, 9.742, 2.133], [10.5, 9.422, 6.352], [0.207, 2.927, 4.399], [3.375, 3.657, 6.55], [8.034, 4.98, 6.668], [10.569, 2.385, 9.817], [6.887, 1.757, 4.118], [10.174, 8.569, 0.192], [0.337, 7.261, 5.118], [5.623, 4.392, 6.13], [9.613, 5.523, 1.444], [5.121, 9.382, 7.698], [5.27, 9.083, 1.688], [9.533, 1.639, 6.878], [1.097, 3.014, 1.868], [6.989, 0.583, 9.146], [2.821, 2.292, 10.322], [2.006, 5.762, 0.526], [1.407, 2.308, 7.392], [4.725, 0.077, 10.535], [0.188, 4.756, 6.975], [6.882, 2.261, 6.901], [3.902, 0.937, 8.196], [3.404, 8.205, 10.108], [2.004, 9.8, 7.571], [2.806, 3.102, 3.954], [8.01, 3.154, 9.267], [5.496, 9.323, 4.708], [2.738, 8.37, 5.249], [5.572, 6.87, 5.742], [5.782, 4.081, 3.472], [7.556, 5.593, 9.25], [10.036, 8.36, 2.787], [2.837, 7.004, 7.712], [3.122, 0.305, 2.918], [9.286, 0.047, 4.236], [1.609, 0.565, 5.173], [2.435, 4.588, 8.863], [8.417, 4.197, 3.818], [10.651, 7.445, 8.183], [6.88, 4.332, 1.066], [5.028, 5.774, 8.395], [0.977, 5.455, 3.061], [4.965, 6.311, 0.214], [10.169, 10.587, 8.673], [0.43, 0.524, 1.949]], "Sn": [[8.618, 4.476, 10.702], [1.468, 3.826, 5.753], [2.495, 4.423, 2.054], [4.099, 5.774, 6.606], [6.646, 4.094, 7.976], [1.495, 1.5, 3.377], [5.375, 5.422, 1.912], [8.182, 1.192, 5.494], [4.737, 2.144, 0.168], [7.26, 2.907, 2.535], [3.181, 2.798, 8.381], [9.704, 8.807, 4.665], [3.367, 9.887, 9.059], [3.311, 6.228, 9.69], [6.482, 8.573, 3.182], [0.54, 0.495, 6.963], [10.146, 4.086, 2.813], [6.664, 10.279, 0.367], [9.67, 9.945, 1.614], [8.931, 1.387, 9.157], [2.093, 6.997, 3.912], [1.319, 8.012, 6.808], [9.348, 5.96, 7.764], [6.523, 8.507, 6.399], [5.794, 0.647, 7.494]], "Zn": [[0.563, 3.909, 8.828], [6.319, 7.014, 9.705], [1.109, 1.351, 0.157]]}}, "structure_relaxed_by_dft": {"cubic_cell_side_angstrom": 10.699, "positions_angstrom": {"In": [[9.156, 8.816, 9.058], [7.046, 5.484, 4.819], [4.789, 2.854, 4.892], [3.56, 10.242, 4.866], [3.209, 9.492, 1.35], [0.371, 7.012, 1.169]], "O": [[4.22, 3.739, 1.329], [2.494, 5.622, 5.354], [8.062, 7.731, 7.539], [7.254, 8.605, 10.094], [2.065, 10.376, 10.52], [5.157, 3.087, 9.074], [1.933, 8.097, 2.269], [9.028, 2.896, 1.539], [7.842, 8.006, 4.777], [10.06, 5.255, 9.527], [4.682, 1.022, 5.746], [3.632, 5.882, 2.917], [7.347, 10.361, 6.493], [8.674, 0.305, 0.218], [6.585, 6.602, 2.963], [6.273, 1.563, 1.282], [7.687, 9.739, 2.133], [10.494, 9.415, 6.349], [0.19, 2.912, 4.4], [3.379, 3.663, 6.558], [8.04, 4.977, 6.662], [10.553, 2.397, 9.822], [6.898, 1.74, 4.103], [10.169, 8.578, 0.188], [0.33, 7.244, 5.118], [5.629, 4.392, 6.124], [9.602, 5.518, 1.444], [5.12, 9.374, 7.695], [5.254, 9.075, 1.684], [9.535, 1.637, 6.88], [1.093, 3.01, 1.859], [6.999, 0.562, 9.124], [2.82, 2.289, 10.321], [1.994, 5.764, 0.519], [1.414, 2.299, 7.384], [4.731, 0.084, 10.519], [0.192, 4.76, 6.97], [6.887, 2.267, 6.896], [3.908, 0.941, 8.184], [3.424, 8.199, 10.098], [2.013, 9.792, 7.564], [2.793, 3.099, 3.964], [7.99, 3.142, 9.279], [5.482, 9.309, 4.704], [2.73, 8.366, 5.238], [5.567, 6.869, 5.743], [5.777, 4.073, 3.472], [7.55, 5.588, 9.243], [10.022, 8.345, 2.784], [2.83, 6.994, 7.71], [3.124, 0.32, 2.909], [9.296, 0.044, 4.231], [1.602, 0.556, 5.167], [2.436, 4.582, 8.876], [8.413, 4.2, 3.822], [10.652, 7.449, 8.185], [6.877, 4.33, 1.066], [5.028, 5.774, 8.392], [0.968, 5.446, 3.068], [4.958, 6.285, 0.213], [10.18, 10.586, 8.673], [0.436, 0.513, 1.953]], "Sn": [[8.613, 4.471, 10.694], [1.468, 3.822, 5.748], [2.483, 4.427, 2.041], [4.099, 5.773, 6.603], [6.648, 4.096, 7.972], [1.489, 1.499, 3.377], [5.369, 5.413, 1.916], [8.192, 1.204, 5.487], [4.736, 2.148, 0.163], [7.254, 2.905, 2.534], [3.177, 2.794, 8.379], [9.693, 8.791, 4.665], [3.379, 9.878, 9.045], [3.309, 6.229, 9.682], [6.468, 8.571, 3.176], [0.549, 0.491, 6.962], [10.137, 4.078, 2.812], [6.659, 10.275, 0.363], [9.658, 9.943, 1.622], [8.93, 1.387, 9.149], [2.085, 6.988, 3.909], [1.323, 8.007, 6.804], [9.351, 5.966, 7.756], [6.518, 8.506, 6.399], [5.797, 0.652, 7.481]], "Zn": [[0.569, 3.913, 8.84], [6.303, 7.01, 9.692], [1.099, 1.345, 0.156]]}}, "run_times": ["r²SCAN response to a field in our DFT code, 4 runs (96 to 101 atoms): 27 to 35 s each on one H100."]}